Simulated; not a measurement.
{"material": "PtSn₄ on 4H-SiC(000-1)", "family": "contacts to silicon carbide", "design": {"semiconductor": "4H-SiC", "face": "(000-1)", "contact": "PtSn4"}, "name": "PtSn₄ on 4H-SiC(000-1)", "semiconductor": "4H-SiC", "semiconductor_face": "(000-1)", "contact": "PtSn4", "contact_structure": "relaxed from COD 1522862", "contact_space_group": "Ccce", "spin": "none, so any magnetic order is left out", "terminating_element": null, "segregated_element": null, "method": "Periodic cells of alternating semiconductor and contact, each with two interfaces and its own orientation of the contact, which takes the strain. The learned potential PET-MAD chose each cell's endings and arrangement. Our DFT code then relaxed all but the semiconductor's middle in r²SCAN (PAW, 480 eV). A barrier joins r²SCAN's Fermi level to the bulk's HSE06 band edges through the electrostatic potential in that middle, with spin–orbit coupling in the valence edge. It is the named face's, and the interface energy is the mean of that face's and the opposite one's. The interface energy is against the bulk semiconductor and the strained contact, whose strain energy is the learned potential's, at the chemical potentials given, which are in the middle of any range that is left free, and against the pure element for any added atoms. That with no reservoir has each cell at the potentials that favour it least, of those that the two crystals allow. A relaxation has settled once its forces are under 0.12 eV/Å and the next step promises under 0.03 eV, or once they are under 0.35 eV/Å and two steps have gained under 0.03 eV.", "check_against_measurements": {"summary": "This method failed its comparison with measurements on such contacts. Against 8 published barriers of cleanly laid or reacted contacts on bare 6H-SiC, it was 0.39 eV off (root mean square), and 0.18 eV too high on average. Seven more, on oxygen-covered 3C-SiC, were 0.71 eV too low. Over all 15, the difference between two contacts was 0.51 eV off, which is worse than the 0.41 eV of predicting none, and had the right sign in only 12 of 23 pairs that differ by 0.2 eV or more. Most compounds, and interface energies, are unchecked. The calculated gaps are 0.11 to 0.14 eV under the measured ones in Hara's thesis (Kyoto University). So these values are this method's, and aren't known to be a real contact's.", "properties": {}}, "notes": ["with one cell, the barrier is that of the arrangement found, and another search could give a different one", "on this polar face the barrier is rough, as the potential's slope in the semiconductor's middle is followed in a straight line to the face", "every interface is clean and at 0 K; the search lets the outer 3 to 4 Å of each crystal mix, which for a reactive metal can take up most or all of the contact, as that may be only 11 Å thick", "the search is short and can miss the lowest arrangement, and the barriers have no image lowering or band bending", "the k-mesh is shifted to leave out the zone's centre, so states at a band's very edge aren't sampled; a negative barrier means that the Fermi level lies in the band, and its size is rough", "VASP supplied the band edges' small steps from the k-mesh to the true extrema, and the spin–orbit shift", "the search could add or remove outer atoms, so the element that meets the contact needn't be the one that usually ends this face"], "electron_barrier_eV": 2.31, "hole_barrier_eV": 0.82, "hse06_band_gap_eV": 3.14, "interface_energy_J_per_m2": 1.62, "interface_energy_with_no_reservoir_J_per_m2": 1.81, "values_are": "means over the cells", "cells_without_a_result": 0, "barrier_standard_error_eV": 0.27, "barrier_standard_error_is": "from the 0.27 eV by which such a contact's cells usually scatter", "chemical_potentials_against_the_elements_eV": {"Si": -0.36, "C": -0.36, "Pt": -0.8, "Sn": -0.2}, "cells": [{"contact_face": "(130)", "contact_strains_percent": [-4.4, -5.5], "area_angstrom2": 65.5, "formula": "C72Pt10Si72Sn32", "electron_barrier_eV": 2.31, "hole_barrier_eV": 0.82, "interface_energy_J_per_m2": 1.62, "rough_electron_barrier_at_the_opposite_face_eV": 1.48, "k_mesh": [4, 4, 1], "largest_force_eV_per_angstrom": 0.068, "relaxation_settled": true, "thickest_mixed_layer_angstrom": 0.0, "contact_atoms": 42, "contact_atoms_over_3.6_angstrom_from_the_semiconductors": 27, "structure_from_the_learned_potential": {"lattice_angstrom": [[6.152, 0.0, 0.0], [0.0, 10.655, 0.0], [1.491, -2.128, 37.933]], "species": ["Sn", "Sn", "Pt", "Sn", "Sn", "Sn", "Pt", "Sn", "Sn", "Sn", "Pt", "Si", "Si", "Si", "Si", "Si", "Si", "Si", "Si", "C", "C", "C", "C", "C", "C", "C", "C", "Si", "Si", "Si", "Si", "Si", "Si", "Si", "Si", "C", "C", "C", "C", "C", "C", "C", "C", "Si", "Si", "Si", "Si", "Si", "Si", "Si", "Si", "C", "C", "C", "C", "C", "C", "C", "C", "Si", "Si", "Si", "Si", "Si", "Si", "Si", "Si", "C", "C", "C", "C", "C", "C", "C", "C", "Si", "Si", "Si", "Si", "Si", "Si", "Si", "Si", "C", "C", "C", "C", "C", "C", "C", "C", "Si", "Si", "Si", "Si", "Si", "Si", "Si", "Si", "C", "C", "C", "C", "C", "C", "C", "C", "Si", "Si", "Si", "Si", "Si", "Si", "Si", "Si", "C", "C", "C", "C", "C", "C", "C", "C", "Si", "Si", "Si", "Si", "Si", "Si", "Si", "Si", "C", "C", "C", "C", "C", "C", "C", "C", "Si", "Si", "Si", "Si", "Si", "Si", "Si", "Si", "C", "C", "C", "C", "C", "C", "C", "C", "Sn", "Sn", "Sn", "Pt", "Pt", "Sn", "Sn", "Sn", "Pt", "Sn", "Sn", "Sn", "Sn", "Pt", "Sn", "Sn", "Sn", "Sn", "Pt", "Sn", "Sn", "Sn", "Sn", "Pt", "Sn", "Sn", "Sn", "Sn", "Pt", "Sn", "Sn"], "cartesian_positions_angstrom": [[1.015, 9.869, -15.511], [4.167, 0.226, -14.911], [3.124, 8.298, -14.844], [6.066, 5.827, -14.047], [3.135, 5.731, -13.843], [2.041, 1.959, -13.526], [0.038, 0.135, -13.059], [5.089, 8.34, -12.946], [5.208, 2.751, -12.957], [2.109, 9.203, -12.578], [1.358, 4.335, -12.314], [6.135, 0.05, -10.565], [2.983, 5.272, -10.474], [3.057, 10.622, -10.418], [0.08, 5.256, -10.41], [4.63, 8.004, -10.377], [1.524, 2.762, -10.377], [4.611, 2.675, -10.344], [1.563, 8.016, -10.314], [4.615, 6.173, -9.929], [1.525, 0.923, -9.855], [4.596, 0.878, -9.82], [0.008, 8.923, -9.786], [1.539, 6.236, -9.743], [3.086, 3.556, -9.719], [3.111, 8.869, -9.685], [6.129, 3.542, -9.657], [4.611, 6.202, -7.932], [1.533, 0.898, -7.92], [4.611, 0.883, -7.9], [0.002, 8.902, -7.888], [1.54, 6.219, -7.857], [3.079, 3.558, -7.844], [3.092, 8.882, -7.832], [6.144, 3.55, -7.81], [6.14, 7.11, -7.287], [1.542, 9.781, -7.264], [3.073, 1.772, -7.268], [3.089, 7.094, -7.259], [6.147, 1.763, -7.255], [4.624, 9.778, -7.245], [4.61, 4.454, -7.239], [1.538, 4.445, -7.235], [3.083, 7.1, -5.354], [4.619, 9.773, -5.35], [3.074, 1.772, -5.36], [4.611, 4.448, -5.345], [-0.006, 7.107, -5.366], [1.538, 9.774, -5.359], [-0.001, 1.769, -5.354], [1.54, 4.444, -5.342], [4.617, 6.219, -4.719], [0.003, 8.88, -4.728], [4.612, 0.89, -4.722], [-0.002, 3.551, -4.725], [1.536, 6.222, -4.728], [3.078, 8.88, -4.73], [1.538, 0.889, -4.723], [3.076, 3.55, -4.723], [4.614, 6.215, -2.832], [0.0, 8.879, -2.832], [4.614, 0.888, -2.832], [0.0, 3.552, -2.832], [1.538, 6.215, -2.832], [3.076, 8.879, -2.832], [1.538, 0.888, -2.832], [3.076, 3.552, -2.832], [6.152, 5.327, -2.209], [1.538, 7.991, -2.209], [0.0, 0.0, -2.209], [1.538, 2.664, -2.209], [3.076, 5.327, -2.209], [4.614, 7.991, -2.209], [3.076, 10.655, -2.209], [4.614, 2.664, -2.209], [6.152, 5.327, -0.315], [1.538, 7.991, -0.315], [0.0, 0.0, -0.315], [1.538, 2.664, -0.315], [3.076, 5.327, -0.315], [4.614, 7.991, -0.315], [3.076, 10.655, -0.315], [4.614, 2.664, -0.315], [4.614, 6.215, 0.315], [0.0, 8.879, 0.315], [4.614, 0.888, 0.315], [0.0, 3.552, 0.315], [1.538, 6.215, 0.315], [3.076, 8.879, 0.315], [1.538, 0.888, 0.315], [3.076, 3.552, 0.315], [4.614, 6.215, 2.203], [0.0, 8.879, 2.203], [4.614, 0.888, 2.203], [0.0, 3.552, 2.203], [1.538, 6.215, 2.203], [3.076, 8.879, 2.203], [1.538, 0.888, 2.203], [3.076, 3.552, 2.203], [3.076, 7.103, 2.826], [4.614, 9.767, 2.826], [3.076, 1.776, 2.826], [4.614, 4.44, 2.826], [0.0, 7.103, 2.826], [1.538, 9.767, 2.826], [0.0, 1.776, 2.826], [1.538, 4.44, 2.826], [3.075, 7.103, 4.729], [4.614, 9.762, 4.729], [3.076, 1.775, 4.723], [4.614, 4.442, 4.724], [-0.001, 7.104, 4.73], [1.537, 9.763, 4.728], [-0.001, 1.775, 4.723], [1.538, 4.443, 4.723], [4.613, 6.215, 5.358], [0.001, 8.876, 5.365], [4.613, 0.883, 5.346], [0.001, 3.554, 5.347], [1.537, 6.216, 5.357], [3.074, 8.876, 5.362], [1.537, 0.885, 5.346], [3.075, 3.554, 5.346], [4.614, 0.876, 7.238], [3.074, 3.554, 7.239], [1.537, 0.88, 7.24], [0.002, 3.552, 7.241], [1.537, 6.217, 7.258], [4.611, 6.217, 7.259], [3.073, 8.875, 7.268], [0.001, 8.876, 7.273], [4.613, 2.655, 7.829], [1.54, 2.655, 7.838], [3.074, 0.001, 7.867], [0.001, 0.004, 7.868], [3.071, 5.328, 7.874], [4.611, 7.989, 7.882], [6.152, 5.328, 7.873], [1.54, 7.981, 7.897], [4.612, 2.635, 9.711], [1.544, 2.637, 9.734], [3.072, 0.019, 9.784], [0.002, 0.017, 9.792], [3.073, 5.334, 9.794], [4.614, 7.991, 9.8], [6.148, 5.332, 9.79], [1.537, 7.98, 9.826], [3.078, 3.541, 10.293], [0.002, 3.536, 10.28], [6.151, 8.885, 10.346], [3.075, 8.886, 10.376], [4.611, 0.89, 10.395], [1.539, 0.894, 10.407], [4.608, 6.215, 10.386], [1.535, 6.191, 10.442], [6.091, 3.163, 12.409], [3.254, 3.361, 12.453], [0.01, 9.156, 12.55], [1.547, 0.892, 12.62], [4.599, 0.918, 12.603], [3.109, 9.325, 12.545], [4.611, 6.144, 12.656], [1.371, 6.059, 12.787], [1.54, 3.582, 14.416], [0.003, 0.846, 14.864], [3.095, 1.379, 14.94], [2.827, 7.584, 14.869], [6.169, 8.478, 15.856], [4.637, 6.336, 16.364], [5.732, 3.88, 16.255], [2.697, 4.507, 16.63], [3.639, 10.154, 17.159], [0.493, 0.638, 17.777], [1.501, 8.837, 18.161], [0.525, 6.29, 18.199], [3.532, 7.115, 18.681], [2.61, 2.517, 18.774], [5.692, 3.313, 19.348], [4.558, 0.79, 19.506], [5.613, 8.946, 19.972], [2.537, 9.844, 20.446], [3.605, 5.077, 20.822], [0.474, 5.824, 21.256], [1.595, 3.352, 21.189], [0.342, 1.02, 21.681], [3.565, 1.674, 22.026]]}, "structure_relaxed_in_r2scan": {"lattice_angstrom": [[6.152, 0.0, 0.0], [0.0, 10.655, 0.0], [1.562, -2.298, 37.929]], "species": ["Sn", "Sn", "Pt", "Sn", "Sn", "Sn", "Pt", "Sn", "Sn", "Sn", "Pt", "Si", "Si", "Si", "Si", "Si", "Si", "Si", "Si", "C", "C", "C", "C", "C", "C", "C", "C", "Si", "Si", "Si", "Si", "Si", "Si", "Si", "Si", "C", "C", "C", "C", "C", "C", "C", "C", "Si", "Si", "Si", "Si", "Si", "Si", "Si", "Si", "C", "C", "C", "C", "C", "C", "C", "C", "Si", "Si", "Si", "Si", "Si", "Si", "Si", "Si", "C", "C", "C", "C", "C", "C", "C", "C", "Si", "Si", "Si", "Si", "Si", "Si", "Si", "Si", "C", "C", "C", "C", "C", "C", "C", "C", "Si", "Si", "Si", "Si", "Si", "Si", "Si", "Si", "C", "C", "C", "C", "C", "C", "C", "C", "Si", "Si", "Si", "Si", "Si", "Si", "Si", "Si", "C", "C", "C", "C", "C", "C", "C", "C", "Si", "Si", "Si", "Si", "Si", "Si", "Si", "Si", "C", "C", "C", "C", "C", "C", "C", "C", "Si", "Si", "Si", "Si", "Si", "Si", "Si", "Si", "C", "C", "C", "C", "C", "C", "C", "C", "Sn", "Sn", "Sn", "Pt", "Pt", "Sn", "Sn", "Sn", "Pt", "Sn", "Sn", "Sn", "Sn", "Pt", "Sn", "Sn", "Sn", "Sn", "Pt", "Sn", "Sn", "Sn", "Sn", "Pt", "Sn", "Sn", "Sn", "Sn", "Pt", "Sn", "Sn"], "cartesian_positions_angstrom": [[0.977, 9.962, -15.527], [4.149, 0.293, -14.951], [3.08, 8.396, -14.848], [5.979, 5.79, -14.037], [3.064, 5.83, -13.791], [1.962, 2.024, -13.592], [-0.013, 0.14, -13.05], [5.072, 8.33, -12.971], [5.141, 2.765, -12.94], [2.095, 9.236, -12.557], [1.36, 4.356, -12.313], [6.127, 0.046, -10.563], [2.98, 5.276, -10.491], [3.046, 10.62, -10.399], [0.081, 5.252, -10.408], [4.626, 8.0, -10.391], [1.52, 2.773, -10.391], [4.606, 2.686, -10.331], [1.556, 8.009, -10.319], [4.614, 6.168, -9.934], [1.515, 0.931, -9.862], [4.591, 0.881, -9.827], [0.0, 8.924, -9.792], [1.537, 6.237, -9.741], [3.08, 3.559, -9.717], [3.104, 8.869, -9.685], [6.121, 3.539, -9.653], [4.611, 6.199, -7.931], [1.53, 0.901, -7.922], [4.604, 0.881, -7.898], [-0.0, 8.9, -7.896], [1.541, 6.225, -7.859], [3.077, 3.561, -7.844], [3.092, 8.88, -7.834], [6.141, 3.547, -7.81], [6.139, 7.11, -7.282], [1.539, 9.781, -7.267], [3.069, 1.777, -7.266], [3.09, 7.097, -7.253], [6.144, 1.761, -7.254], [4.624, 9.778, -7.243], [4.609, 4.455, -7.233], [1.534, 4.449, -7.232], [3.084, 7.1, -5.353], [4.619, 9.775, -5.352], [3.073, 1.773, -5.361], [4.611, 4.45, -5.344], [-0.007, 7.108, -5.366], [1.536, 9.775, -5.363], [-0.003, 1.768, -5.355], [1.538, 4.444, -5.343], [4.616, 6.219, -4.718], [0.002, 8.881, -4.729], [4.61, 0.891, -4.721], [-0.002, 3.549, -4.726], [1.536, 6.221, -4.728], [3.076, 8.881, -4.732], [1.537, 0.89, -4.724], [3.076, 3.55, -4.723], [4.614, 6.215, -2.832], [0.0, 8.879, -2.832], [4.614, 0.888, -2.832], [0.0, 3.552, -2.832], [1.538, 6.215, -2.832], [3.076, 8.879, -2.832], [1.538, 0.888, -2.832], [3.076, 3.552, -2.832], [6.152, 5.327, -2.209], [1.538, 7.991, -2.209], [0.0, 0.0, -2.209], [1.538, 2.664, -2.209], [3.076, 5.327, -2.209], [4.614, 7.991, -2.209], [3.076, 10.655, -2.209], [4.614, 2.664, -2.209], [6.152, 5.327, -0.315], [1.538, 7.991, -0.315], [0.0, 0.0, -0.315], [1.538, 2.664, -0.315], [3.076, 5.327, -0.315], [4.614, 7.991, -0.315], [3.076, 10.655, -0.315], [4.614, 2.664, -0.315], [4.614, 6.215, 0.315], [0.0, 8.879, 0.315], [4.614, 0.888, 0.315], [0.0, 3.552, 0.315], [1.538, 6.215, 0.315], [3.076, 8.879, 0.315], [1.538, 0.888, 0.315], [3.076, 3.552, 0.315], [4.614, 6.215, 2.203], [0.0, 8.879, 2.203], [4.614, 0.888, 2.203], [0.0, 3.552, 2.203], [1.538, 6.215, 2.203], [3.076, 8.879, 2.203], [1.538, 0.888, 2.203], [3.076, 3.552, 2.203], [3.076, 7.103, 2.826], [4.614, 9.767, 2.826], [3.076, 1.776, 2.826], [4.614, 4.44, 2.826], [0.0, 7.103, 2.826], [1.538, 9.767, 2.826], [0.0, 1.776, 2.826], [1.538, 4.44, 2.826], [3.074, 7.104, 4.726], [4.614, 9.764, 4.726], [3.075, 1.776, 4.722], [4.613, 4.442, 4.723], [-0.001, 7.106, 4.727], [1.537, 9.765, 4.726], [-0.0, 1.775, 4.722], [1.537, 4.442, 4.722], [4.612, 6.216, 5.354], [0.0, 8.878, 5.361], [4.613, 0.885, 5.346], [-0.001, 3.553, 5.348], [1.536, 6.217, 5.354], [3.074, 8.877, 5.357], [1.537, 0.886, 5.347], [3.074, 3.554, 5.347], [4.614, 0.88, 7.236], [3.073, 3.553, 7.236], [1.537, 0.882, 7.238], [0.001, 3.551, 7.239], [1.536, 6.219, 7.248], [4.61, 6.219, 7.248], [3.074, 8.878, 7.255], [0.001, 8.88, 7.261], [4.611, 2.656, 7.838], [1.54, 2.657, 7.844], [3.075, 0.0, 7.862], [-0.0, 0.004, 7.866], [3.07, 5.328, 7.865], [4.612, 7.991, 7.873], [6.15, 5.329, 7.862], [1.539, 7.986, 7.886], [4.611, 2.644, 9.726], [1.544, 2.645, 9.743], [3.073, 0.022, 9.769], [0.003, 0.019, 9.782], [3.073, 5.339, 9.771], [4.615, 7.997, 9.784], [6.144, 5.336, 9.765], [1.538, 7.998, 9.804], [3.076, 3.554, 10.312], [0.003, 3.548, 10.296], [6.15, 8.895, 10.351], [3.081, 8.895, 10.366], [4.612, 0.894, 10.383], [1.54, 0.897, 10.389], [4.606, 6.221, 10.375], [1.533, 6.208, 10.403], [6.098, 3.25, 12.432], [3.241, 3.437, 12.476], [0.023, 9.14, 12.55], [1.552, 0.888, 12.589], [4.62, 0.958, 12.584], [3.133, 9.313, 12.526], [4.632, 6.14, 12.616], [1.373, 6.087, 12.658], [1.546, 3.481, 14.485], [0.035, 0.892, 14.856], [3.102, 1.294, 14.894], [2.807, 7.494, 14.743], [6.26, 8.471, 15.8], [4.642, 6.426, 16.347], [5.78, 3.966, 16.3], [2.77, 4.491, 16.629], [3.694, 10.11, 17.12], [0.552, 0.644, 17.721], [1.508, 8.844, 18.122], [0.558, 6.264, 18.156], [3.519, 7.097, 18.688], [2.668, 2.512, 18.767], [5.734, 3.243, 19.308], [4.607, 0.707, 19.417], [5.655, 8.898, 19.967], [2.579, 9.798, 20.44], [3.538, 5.067, 20.82], [0.444, 5.729, 21.177], [1.59, 3.251, 21.179], [0.352, 0.922, 21.705], [3.59, 1.6, 21.98]]}}], "notes_on_the_results": {"notes": ["the search could add or remove atoms at the chemical potentials given, as if from a reservoir, and the interface energy includes what that gained; had the two crystals been their only source, with pure elements left over, the same cells would give 1.81 J/m², or less if those elements reacted in turn"]}, "run_times": ["structure search with the learned potential PET-MAD (186 atoms): 692 s on 16 vCPUs (AMD EPYC).", "r²SCAN relaxation in our DFT code (186 atoms): 215 s on 16 vCPUs (AMD EPYC).", "r²SCAN single point in our DFT code (186 atoms): 587 s on 16 vCPUs (AMD EPYC)."]}